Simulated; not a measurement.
{"formula": "RbNd2CuS4", "space_group": "Cmcm", "property": "Bader charges", "method": {"name": "r²SCAN, with Bader's analysis of the density", "program": "our DFT code", "known_error": "In our tests on ten compounds of lanthanides with 4f in the core, our DFT code's charge on the lanthanide was 0.03 to 0.08 e higher than VASP's, and no other element's differed by more."}, "notes": ["Sites are numbered by element in the order of the structure's list, and are given only where an element's atoms differ by 0.05 e or more.", "A Bader charge is not an oxidation state: in a salt it's usually smaller, and in an alloy it also counts how the atoms share the space.", "Our own script averages the atoms' charges, and gives any maximum of the density on a bond between two like atoms of a non-metal or metalloid to those atoms.", "The remaining notes are on the crystal's structure and ground state.", "Nd is calculated as trivalent, with its 4f electrons held in the core, so their moment and levels are left out. Its PAW file is pslibrary's, regenerated with an added f projector that was set by agreement with VASP.", "r²SCAN puts Cu's and Ag's filled d levels too high, so such a compound's gap is typically 0.6 to 1.1 eV too narrow, and can close."], "values": {"mean_charges_e": {"Rb": 0.82, "Nd": 1.94, "Cu": 0.45, "S": -1.29}, "charges_of_unlike_sites_e": {"S1": -1.39, "S2": -1.2, "S3": -1.28}, "mean_basin_volumes_Å3": {"Rb": 26.5, "Nd": 19.2, "Cu": 14.1, "S": 30.9}}, "structure": {"cell": {"a": 4.088, "b": 14.112, "c": 14.05}, "sites": [["Rb", "4c", 0, 0.1054, 0.25], ["Nd", "8f", 0, 0.3653, 0.0612], ["Cu", "4c", 0, 0.8347, 0.25], ["S", "4a", 0, 0, 0], ["S", "4c", 0, 0.4234, 0.25], ["S", "8f", 0, 0.2606, 0.6135]], "relaxed_in": "r²SCAN", "starting_structure": "a measured one from the Crystallography Open Database"}, "ground_state": {"method": "r²SCAN", "program": "our DFT code", "energy_above_hull_meV_per_atom": 0, "magnetic_order_without_4f_moments": "none"}, "run_times": {"this_property": ["Our DFT code, r²SCAN single point with Bader charges (16 atoms, 96 k-points): 43 s on 4 vCPUs (AMD EPYC)."]}}